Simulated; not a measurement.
{"formula": "Ba3Pd2Cu", "space_group": "Pnma", "property": "orbital make-up of the electronic states", "method": {"name": "r²SCAN, with Löwdin's projections of the states", "program": "our DFT code", "known_error": "In our tests on 61 crystals, our DFT code and VASP agreed within 0.05 eV on a centre and 1 point on a share nine times in ten, but another choice of orbitals often changes a share by 10 to 60% of itself, and typically moves a centre by 0.1 eV, or by 0.3 for an early metal's d and 0.7 for a metal's p."}, "notes": ["Our DFT code projects the states on free atoms' orbitals, made orthogonal by Löwdin's method, and our own script averages over energy, so counts and shares are approximate.", "A shell's centre is the mean energy of the middle 80% of its filled states, over all its element's atoms, and its marks are the means around their 10% and 90% points. Its count includes its share of the bonds, so a formally empty shell has one too.", "Energies are from the Fermi level, and states are counted down to −12 eV, or −17 for Ba 5p. A shell may have gaps between its marks, so its centre is a mean and needn't be a level. Weight in a distant band can pull a mark far out, and the centre too.", "Densities of states are of both spins, and are converged to about 5%, except beside narrow peaks and in dips. Those at the Fermi level are averaged over about 0.1 eV, so beside a steep edge they take in its tail.", "The rest of the states lies in shells that aren't named, such as most elements' outer s, or in no orbital, as between the atoms. Most metals' empty p shells aren't projected on, so their neighbours' counts and shares take in part of that weight.", "The empty d shell of Ba is projected on for the shares, and not for the counts.", "The d shell of Ba is wide enough to take in part of the neighbours' states, so its weight at the Fermi level can be too high.", "These states are calculated without spin–orbit coupling, which would split Ba 5p."], "structure": {"cell": {"a": 12.694, "b": 4.574, "c": 12.982}, "sites": [["Ba", "4c", 0.0608, 0.25, 0.1242], ["Ba", "4c", 0.2049, 0.25, 0.8046], ["Ba", "4c", 0.3817, 0.25, 0.0535], ["Pd", "4c", 0.3003, 0.25, 0.4764], ["Pd", "4c", 0.4619, 0.25, 0.8187], ["Cu", "4c", 0.1252, 0.25, 0.3665]], "relaxed_in": "r²SCAN", "starting_structure": "a calculated one from the Alexandria database"}, "values": {"filled_shells": {"Ba 5p": {"electrons_per_atom": 6.0, "centre_eV": -14.14, "lower_mark_eV": -14.5, "upper_mark_eV": -13.9}, "Pd 4d": {"electrons_per_atom": 9.7, "centre_eV": -2.7, "lower_mark_eV": -3.4, "upper_mark_eV": -2.0}, "Cu 3d": {"electrons_per_atom": 9.8, "centre_eV": -2.75, "lower_mark_eV": -3.4, "upper_mark_eV": -1.8}}, "states_at_the_fermi_level_per_eV_per_atom": 0.65, "mean_states_per_eV_per_atom_in_ranges_from_the_fermi_level": {"−1.5 to 0 eV": 0.37, "−0.3 to 0 eV": 0.54, "0 to 0.3 eV": 0.56, "0 to 1.5 eV": 0.91}, "shares_at_the_fermi_level_percent": {"Ba 5d": 62, "Pd 4d": 6, "Cu 3d": 2, "the rest": 30}, "states_at_the_fermi_level_per_eV_per_atom_of_its_element": {"Ba 5d": 0.8, "Pd 4d": 0.12, "Cu 3d": 0.082}}, "ground_state": {"method": "r²SCAN", "program": "our DFT code", "energy_above_hull_meV_per_atom": 26, "magnetic_order": "none"}, "notes_on_the_results": {"notes": ["Within 1.5 eV of the Fermi level the density of states, per eV and atom and averaged over about 0.1 eV, is highest (1.32) at +1.35 eV. Within 1.5 eV of the Fermi level it is lowest (0.12) at −1.30 eV."]}, "run_times": {"this_property": ["Our DFT code, r²SCAN single point with density of states, 2 runs (24 atoms, 72 k-points, 420-point k-mesh for the density of states): 5.5 to 5.7 min each on 16 vCPUs (Intel Xeon).", "Of these, the runs added for the analysis of the shells (methods run: r²SCAN) used 91 vCPU-minutes.", "Of these, the runs added for the analysis of the Fermi level (methods run: r²SCAN) used 89 vCPU-minutes.", "A calculation may also rest on runs that weren't added for it."]}}